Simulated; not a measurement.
{"series": "C2* → 2 C* on CoSi(100)", "what_changes": "the layer that covers the face", "about": "These values are gathered from the members' own records, and the series may have further members that aren't given here. A pair of members is compared in the methods that have both. The methods disagree on it if two put it in opposite orders, each by more than any stated margin, and it's otherwise too close to tell if one is within that margin. Signs are counted likewise. A percentage is null where the mean size is within the margin. Agreement between methods doesn't show that they're right.", "quantities": [{"quantity": "the top above the reactants, in eV", "methods_and_checks": ["Plane-wave PAW DFT. rev-vdW-DF2 made the structures and vibrations, from starts that learned potentials proposed, and r²SCAN+rVV10, optB88-vdW and RPBE are single points on those structures. optB88-vdW is close kin to rev-vdW-DF2, so their agreement shows little. RPBE has no dispersion, so it binds large fragments too weakly, to the slab and to each other. A star marks what is adsorbed. Energies are electronic, with no zero-point energy unless they say so. PET-MAD ran with D3 dispersion. A covered cell keeps its whole layer, and no barrier to getting through that is counted. Against 15 barriers of small molecules on Ru, Rh, Ir and NiAl, derived from measurements (three are those of functionals that match molecular beams, one of them RPBE), the mean absolute error was 0.41 eV (46% of the mean size) in rev-vdW-DF2, 0.50 (55%) in r²SCAN+rVV10, 0.35 (39%) in optB88-vdW and 0.16 (18%) in RPBE. On average rev-vdW-DF2 put the 7 from the gas 0.56 eV (77%) too low, the 5 splittings on the surface 0.29 eV (31%) too low and the 3 recombinations 0.28 eV (22%) too high. In rev-vdW-DF2, 29 differences between them of over 0.2 eV (0.87 on average) were 58% off, and 86% had the right sign. So rev-vdW-DF2 missed our pass mark (0.2 eV and 25%, with differences under 50% off and 85% right in sign). RPBE met it. Trends between faces are barely tested. No measured case had a halogen, a precursor or a large ligand, or was on Mo or a silicide. That check is of clean faces. Among spectators only two values were checked, water's binding among O on Ru and CO's barrier to burning among O on Rh (with 0.44 of a layer, against the measured 0.5), and the mean absolute error was 0.18 eV (20% of the mean size) in rev-vdW-DF2, 0.33 (37%) in r²SCAN+rVV10, 0.18 (21%) in optB88-vdW and 0.27 (30%) in RPBE. These are too few for a pass."], "members": [{"member": "none", "rev-vdW-DF2": 2.15, "r²SCAN+rVV10": 2.37, "optB88-vdW": 2.1, "RPBE": 2.48}, {"member": "Si*, 18 in the cell, or 15.4 a nm²", "note": "Its own record lists doubts. ", "rev-vdW-DF2": 1.17, "r²SCAN+rVV10": 1.34, "optB88-vdW": 1.1, "RPBE": 1.06}], "agreement": {"margin": 0.05, "all methods but RPBE": {"on_each_member's_sign": {"agree": 2, "disagree": 0}, "on_each_pair's_order": {"agree": 1, "disagree": 0}}, "all methods": {"on_each_member's_sign": {"agree": 2, "disagree": 0}, "on_each_pair's_order": {"agree": 1, "disagree": 0}}, "r²SCAN+rVV10 against rev-vdW-DF2": {"on_each_member's_sign": {"agree": 2, "disagree": 0}, "on_each_pair's_order": {"agree": 1, "disagree": 0}, "mean_difference": 0.195, "mean_absolute_difference_as_percent_of_the_mean_size": 11.7, "mean_absolute_difference_in_changes_between_members_as_percent_of_their_mean_size": 5.1}, "optB88-vdW against rev-vdW-DF2": {"on_each_member's_sign": {"agree": 2, "disagree": 0}, "on_each_pair's_order": {"agree": 1, "disagree": 0}, "mean_difference": -0.06, "mean_absolute_difference_as_percent_of_the_mean_size": 3.6, "mean_absolute_difference_in_changes_between_members_as_percent_of_their_mean_size": 2.0}, "RPBE against rev-vdW-DF2": {"on_each_member's_sign": {"agree": 2, "disagree": 0}, "on_each_pair's_order": {"agree": 1, "disagree": 0}, "mean_difference": 0.11, "mean_absolute_difference_as_percent_of_the_mean_size": 13.3, "mean_absolute_difference_in_changes_between_members_as_percent_of_their_mean_size": 44.9}}}]}